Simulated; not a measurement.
{"formula": "Y3Se2", "space_group": "R-3m", "property": "electric field gradients and quadrupole couplings", "method": {"name": "r²SCAN+rVV10", "program": "dft", "known_error": "In our tests on 74 crystals, none a known magnet or with a U, 83 quadrupole couplings lay typically 10% from the measured ones, but small ones can be far off, and in four salts with nearly degenerate d orbitals Fe's Mössbauer splittings were mostly 1.6 to 3 times too large."}, "notes": ["The gradients are for atoms at rest. Vzz is the tensor's principal value of largest size. A site's number counts its element's sites in the structure's order.", "The gradients are those of the magnetic state, whose order, uneven filling of the orbitals or slight distortion can give a site a gradient or an asymmetry that the structure's symmetry forbids. Where it makes a site's atoms differ, the largest is given."], "caution": "Some of these results are doubtful; see the notes after them.", "values": {"sites": {"Y1": {"Vzz_1e21_V_per_m2": -0.84, "asymmetry": 0.0}, "Y2": {"Vzz_1e21_V_per_m2": -1.39, "asymmetry": 0.0}, "Se": {"Vzz_1e21_V_per_m2": 1.57, "asymmetry": 0.0, "Vzz_axis": "along c"}}}, "structure": {"cell": {"a": 3.922, "c": 29.542}, "sites": [["Y", "3a", 0, 0, 0], ["Y", "6c", 0, 0, 0.214], ["Se", "6c", 0, 0, 0.3918]], "relaxed_in": "r²SCAN+rVV10", "starting_structure": "a calculated one from the Alexandria database"}, "ground_state": {"method": "r²SCAN+rVV10", "program": "dft", "energy_above_hull_meV_per_atom": 0, "magnetic_order": "ferromagnetic"}, "notes_on_the_results": {"notes": ["By Löwdin's projections, Se's p orbital along the axis of Vzz holds 1.54 electrons, and the two across it 1.57 each on average. These counts move charge from anions to cations, so they compare only between sites with like neighbours, and to about 0.03 electron. In our tests an imbalance of under 0.2 electron followed the gradient poorly.", "At Y1 and Y2, a coarser mesh of k-points may change the gradient by up to a quarter, or by 0.04 × 10²¹ V/m² where it is small.", "The remaining notes are on the crystal's structure and ground state.", "DFT often gives a metal weak moments that the real one lacks, so this one's may not be real."]}, "run_times": {"this_property": ["r²SCAN+rVV10 single point with electric field gradients, 2 runs (5 atoms, spin-polarised): 28 s (2,000 k-points) and 77 s (3,267 k-points) on 16 vCPUs (AMD EPYC).", "r²SCAN+rVV10 single point, 2 runs (5 atoms, 784 k-points, spin-polarised): 17 to 33 s each on 16 vCPUs (AMD EPYC).", "Together these used 41 vCPU-minutes."]}}